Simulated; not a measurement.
{"formula": "CuIrSiS4", "space_group": "Imma", "property": "surface energy and band edges", "of": {"face": "(0 1 1)", "termination": "half a plane of Ir, with Cu at 0.74 Å beneath it as cut"}, "method": {"name": "r²SCAN on a slab, with HSE06 for the band edges that are marked so", "program": "dft", "known_error": "In our tests on ten faces, ionisation energies were on average 0.4 eV off in HSE06 and 0.8 in r²SCAN, and up to 1.1 and 1.7 too low (MgO), and seven faces' affinities 0.3 and 0.4 eV off on average, and up to 0.9 and 1.2; the surface energy is untested."}, "notes": ["The band edges are the crystal's own, and leave out the face's states in the gap.", "The cut leaves half of one plane on each side, and a face that ends in a whole plane can have very different values.", "The cut breaks 7.3 Ir–S (2.36 Å) and 4.9 Cu–S (2.31 Å) bonds per nm², for the two new faces together.", "The slab is bare and stoichiometric. A learned potential (PET-OMat) chose its cut and starting positions, from which r²SCAN relaxed it, with its middle held. A reconstruction may have been missed.", "The values leave out spin–orbit coupling.", "The remaining notes are on the crystal's structure and ground state.", "r²SCAN puts Cu's and Ag's filled d levels too high, so such a compound's gap is typically 0.6 to 1.1 eV too narrow, and can close."], "structure": {"cell": {"a": 6.84, "b": 7.052, "c": 9.648}, "sites": [["Cu", "4e", 0, 0.25, 0.6207], ["Si", "4c", 0.25, 0.25, 0.25], ["Ir", "4a", 0, 0, 0], ["S", "8h", 0, -0.02, 0.7559], ["S", "8i", 0.2284, 0.25, 0.0139]], "relaxed_in": "r²SCAN", "starting_structure": "a guess, made by putting other elements into a known structure and scaling its cell", "slab": {"atoms": 84, "thickness_A": 17.1, "surface_cell": {"a": 6.88, "b": 11.87, "gamma": 90.4}}}, "values": {"surface_energy_J_per_m2": 1.15, "ionisation_energy_eV": 4.92, "electron_affinity_eV": 3.52, "ionisation_energy_hse06_eV": 5.25, "electron_affinity_hse06_eV": 3.18, "gap_at_face_eV": 0.21, "filled_surface_states_above_valence_top_eV": 0.24, "empty_surface_states_below_conduction_bottom_eV": 0.95, "tensile_surface_stress_averaged_over_directions_N_per_m": -0.4, "outer_atoms_move_out_from_slab_middle_A": {"Ir": -0.17}}, "ground_state": {"method": "r²SCAN", "program": "dft", "energy_above_hull_meV_per_atom": 0, "magnetic_order": "none"}, "notes_on_the_results": {"notes": ["The band edges in HSE06 rest on its gap for the crystal, of 2.06 eV. In our tests on eight semiconductors of Ru or Ir, HSE06's gaps were 0.3 eV wider than measured on average, and r²SCAN's were the nearer in six."]}, "run_times": {"this_property": ["The learned potential PET-OMat, first guess at the structure, which DFT may not use (14 atoms): 15 s on 4 vCPUs (AMD EPYC).", "The learned potential PET-OMat, screening and relaxations of candidate slabs, 3 runs (at most 128 atoms): from 89 s (1 face) to 8.5 min (12 faces) on 16 vCPUs, summing to 12 min.", "r²SCAN single point, 22 runs: from 13 s (56 atoms, 6 k-points, cell with vacuum) to 4.6 min (70 atoms, 64 k-points, cell with vacuum) on 16 vCPUs, summing to 20 min.", "r²SCAN single point, 6 runs: from 8 s (14 atoms, 45 k-points) to 20 s (28 atoms, 45 k-points) on 4 vCPUs (Intel Xeon), summing to 82 s.", "r²SCAN relaxation in a fixed cell, 9 runs (cell with vacuum): from 14 s (28 atoms, 9 k-points, 8 steps) to 2.4 min (140 atoms, 4 k-points, 5 steps) on 16 vCPUs, summing to 11 min.", "r²SCAN single point with band energies, 4 runs (cell with vacuum): from 57 s (42 atoms, 64 k-points, bands at 13 k-points) to 6.5 min (140 atoms, 9 k-points, bands at 12 k-points) on 16 vCPUs, summing to 12 min.", "r²SCAN single point with band energies, 2 runs (14 atoms, bands at 1 k-point): 6 s (3×3×3 k-mesh) and 8 s (4×4×4 k-mesh) on 4 vCPUs (Intel Xeon).", "HSE06 single point with band energies (14 atoms, 4×4×4 k-mesh, bands at 3 k-points): 32 s on 16 vCPUs (AMD EPYC).", "HSE06 single point, 4 runs (cell with vacuum): from 48 s (28 atoms, 9 k-points) to 6.2 min (84 atoms, 4 k-points) on 16 vCPUs, summing to 14 min.", "Together these used 19 vCPU-hours.", "These runs were for 6 cuts of its faces together."]}}